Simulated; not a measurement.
{"kind": "the pinning of a ferroelectric domain wall by a point defect", "material": "ZrO₂", "phase": "the polar orthorhombic phase (Pca2₁), with its long axis a, its polar and spacer layers of oxygen stacked along b, and its polar axis c. Its non-polar parent is taken as the cubic fluorite", "condition": "on its own relaxed lattice", "wall": "180° wall on (100), with the tetragonal pattern kept and the polar layers in register", "domains": "B is A under the operation (−a,b,−c) about a cation's site of the cubic fluorite. The tetragonal pattern is the oxygen columns' alternating shift along a.", "route": "As the wall moves, each oxygen stays within its own tetrahedron of cations.", "defect": "a vacancy of O, with a charge of +2", "site": "at (0.25, 0.75, 0.25) of the non-polar parent's cell. The oxygen's site has 3 cation neighbours in A and 3 in B", "method": "Plane-wave PAW DFT at 0 K, with no applied field and no zero-point energy, in our DFT code, whose builds are named with the runs below. The main method is r²SCAN+rVV10, on whose forces the structures were relaxed. The periodic cell has 192 sites and two walls, and is 42 Å long. Its vectors are held at the clean cell's, midway through a step. The defect repeats every 7.2 Å along the wall, one to 51 Å², and every energy is for that area. A uniform background balances its charge, with no correction. Its images make a charged sheet, whose field can attract a wall that is more polarisable than a domain. One wall was put at 6 places, 2.6 Å apart. At each, the defect began on its own site, wherever the switching had carried that, and its diffusion wasn't searched. Deep in a domain the defect lies 10.6 Å or more from either wall. Each time DFT relaxed it, the learned potential PET-MAD then relaxed 11 shaken copies, and DFT tried the lowest other forms that it found, and those from the wall's other places, if any. PET-MAD also relaxed up to 22 starts each time with one nearby oxygen moved by about 1 Å. DFT tried up to three low forms from those, and any like forms from the other places, short of a hop, which lowered none of the structures. Switching carries the defect along, and a wall that leaves it behind wasn't calculated. A wall's stated distance leaves out any slide or lean of under a fifth of a step. At its lowest place, the host's moves and any empty site count from a clean cell whose wall lies only about there, which can shift them by 0.1 Å or more. A climbing elastic band joins each place to the next. It began on the clean wall's path, and on another too where PET-MAD found a lower one from other orders of the moving rows. The values in r²SCAN, PBEsol, LDA and HSE06 are single points on the main method's structures, stretched to each one's own lattice, which tend to agree better than separate relaxations would. Our DFT code's energies are on a shifted 2×2×1 k-mesh, at a cutoff of 540 eV (510 in HSE06). Its search for lower electronic states was on for each of those points, which were closed shells, without spin.", "numerical_checks": "For 55 cases in AlN, GaN and ZnO, a cell of 1.5 or 2 times the area, with longer columns, changed 54 bindings by 0.012 eV on average (7% of their mean size, and 0.15 eV at most, though some under 0.04 eV rose by half or more), and one by 0.22 eV, or 46% (GaN's N vacancy with a charge of +3, which took another form in the wider cell). But the barrier through the defect, less the clean wall's, fell in 46 of the 47 that have one, on average by about 100% of its mean size, and in nine enough to change its sign. For three defects in PbTiO₃, at 2.25 times the area, those two changes were 27% and 87%. For six at HfO₂'s Pbca wall, at twice the area, they were 7% and 104%, and for a charged vacancy the second changed sign. At another of HfO₂'s (010) walls three bindings fell by 8 to 38%, most for a charged vacancy that had held the wall partway through a step. So barriers, and such bindings, hold only for the cell that is named. Other walls of fluorites, and the niobates, hadn't been compared so. In 16 cases VASP's bindings on the same structures differed by 4% on average. Three times as many shaken copies changed none of 15 defects in AlN, HfO₂ and PbTiO₃ by over 1 meV, but shakes can miss a lower form altogether. Only fluorites can have had such starts, and the method says if they did. ", "series": ["The 180° wall on (100), with the tetragonal pattern kept and the polar layers in register, moving so that each oxygen stays within its own tetrahedron of cations, in ZrO₂, on its own relaxed lattice, with a defect at (0.25, 0.75, 0.25) of the non-polar parent's cell, in a supercell of 192 sites, changing the defect", "The 180° wall on (100), with the tetragonal pattern kept and the polar layers in register, moving so that each oxygen stays within its own tetrahedron of cations, with a vacancy of O, with a charge of +2, at (0.25, 0.75, 0.25) of the non-polar parent's cell, in a supercell of 192 sites, changing the crystal"], "lab_check": "No measured wall energy, barrier or binding energy was found for HfO₂ or ZrO₂, so these values are unchecked. Of the first twelve 180° walls calculated in Hf₀.₅Zr₀.₅O₂, the main method's lowest is the one that is locally Pbca, which is the one that has been imaged (PMC8814215). That is a weak test, since earlier calculations agree. A preprint's line scans find more La at two of HfO₂'s walls than in the domains (arXiv:2603.15041), and our mark, set beforehand, was that La paired with a vacancy binds by over 0.05 eV at more than half of the walls. It does so at four of the six that were calculated, one of them by only 0.07 eV, and the other two give no binding, since the vacancy hops. That too is weak, as it tests only a sign, and our rule for telling a hop was settled after those runs.", "doubts": ["A free wall's step shifts one domain by 0.6 Å against the other. The fixed cell hinders that, which favours places midway through a step.", "Some of these results are doubtful; see the notes after them."], "frame": "The wall lies in the xy plane, with the domain A above it and B below, and a step moves it upwards, so that B grows. From the non-polar parent, A's cations are shifted against its anions towards +x, and B's towards −x, and at a 90° wall both towards +z as well. A row is a line of atoms along x.", "meanings": "The binding energy is how far the lowest of the wall's places lies below the defect deep in the domain that it prefers. It's about zero or negative for a defect that repels the wall. It's counted from the named site, and another may be far lower even in a domain. The highest climb is the largest rise from any place to a later one as the wall passes, where steps beyond those calculated are taken to have the clean barrier.", "binding_energy_eV": {"r²SCAN+rVV10": 0.603, "r²SCAN": 0.51, "PBEsol": 0.494, "LDA": 0.566, "HSE06": 0.441}, "energy_deep_in_B_less_that_deep_in_A_eV": {"r²SCAN+rVV10": -0.008, "r²SCAN": -0.01, "PBEsol": -0.008, "LDA": -0.005, "HSE06": -0.011}, "clean_wall's_barrier_eV": {"r²SCAN+rVV10": 0.171, "r²SCAN": 0.182, "PBEsol": 0.198, "LDA": 0.186, "HSE06": 0.21}, "highest_climb_to_pass_the_defect_upwards_and_downwards_eV": {"r²SCAN+rVV10": [0.774, 0.782], "r²SCAN": [0.692, 0.702], "PBEsol": [0.693, 0.701], "LDA": [0.752, 0.757], "HSE06": [0.651, 0.662]}, "agreement": "The methods agree on the sign of the defect's binding energy to the wall, and span 27% of the largest value. The methods agree on the sign of the highest climb to pass the defect, in the harder direction, less the clean wall's barrier, and span 26% of the largest value.", "as_the_wall_passes": {"states": ["defect deep in A", "wall 3.5 Å below the defect", "top of band 1", "wall 0.7 Å above the defect", "top of band 2", "wall 4.2 Å above the defect, in a changed form", "top of band 3", "wall 6.4 Å above the defect, in a changed form", "defect deep in B"], "energies_eV": {"r²SCAN+rVV10": [0.0, -0.108, -0.097, -0.611, -0.342, -0.519, -0.207, -0.244, -0.008], "r²SCAN": [0.0, -0.027, -0.013, -0.52, -0.256, -0.437, -0.122, -0.17, -0.01], "PBEsol": [0.0, -0.06, -0.034, -0.502, -0.271, -0.435, -0.141, -0.178, -0.008], "LDA": [0.0, -0.195, -0.164, -0.571, -0.392, -0.522, -0.267, -0.266, -0.005], "HSE06": [0.0, -0.004, 0.026, -0.452, -0.225, -0.4, -0.1, -0.144, -0.011]}}, "in_r²SCAN+rVV10": {"clean_wall_energy_mJ_per_m2": 215, "single_domain": {"lattice_Å": {"a": 5.271, "b": 5.06, "c": 5.083}, "change_of_polarisation_as_the_wall_passes_by_Berry_phases_µC_per_cm2": 107.4}, "deep_in_A": {"a vacancy of O": {"distances_of_the_nearest_counter_ions_from_the_empty_site_Å": [2.21, 2.26, 2.38, 3.24]}, "furthest_move_of_a_host_atom": "O, by 0.56 Å"}, "deep_in_B": {"a vacancy of O": {"distances_of_the_nearest_counter_ions_from_the_empty_site_Å": [2.21, 2.27, 2.37, 3.25]}, "furthest_move_of_a_host_atom": "O, by 0.56 Å"}, "at_the_lowest_of_the_wall's_places": {"a vacancy of O": {"distances_of_the_nearest_counter_ions_from_the_empty_site_Å": [2.16, 2.23, 2.41, 2.9]}, "furthest_move_of_a_host_atom": "O, by 0.54 Å"}}, "from_the_last_filled_level_to_the_first_empty_one_on_the_k-mesh_deep_in_A_deep_in_B_and_at_the_lowest_place_eV": {"about": "The charged sheet bends the bands across this cell, which can narrow these by 1 eV or more, and in a squat cell its images can widen them. So they're neither the crystal's gap nor a lone defect's level.", "r²SCAN+rVV10": [2.64, 2.63, 2.96], "HSE06": [3.6, 3.58, 3.92], "with_the_walls_and_no_defect": {"r²SCAN+rVV10": 4.37, "HSE06": 5.52}}, "structure_in_r²SCAN+rVV10": {"about": "The atoms within 3.9 Å of the defect at the lowest of the wall's places, in Å from it.", "atoms": ["O -0.254 2.078 -0.506", "Zr 0.949 -1.644 1.029", "Zr -1.663 1.151 0.932", "O 1.769 0.134 1.400", "O -0.587 -0.267 2.224", "O 0.287 -0.576 -2.232", "O -2.246 0.051 -0.802", "Zr 1.126 1.177 -1.775", "O -0.267 -2.629 -0.454", "O 2.703 0.095 -0.995", "Zr -1.530 -1.545 -1.921", "O -0.275 2.336 2.094", "O 2.292 -2.511 -0.275", "O 2.273 2.517 -0.395", "O -0.254 -2.813 2.129", "O -3.214 0.034 1.668", "Zr 1.081 1.033 3.312", "Zr 0.974 3.444 0.882", "Zr 3.536 1.033 0.797", "O -2.791 2.549 -0.275", "O -2.810 -2.543 -0.395", "O -0.200 2.192 -3.202"]}, "notes_on_the_results": {"doubts": ["In 2 of the 6 relaxed structures, which are marked below, a host atom lies over 1 Å from its place in the clean cell, so the defect has changed its form there. Any value that rests on them includes that change, which in so narrow a cell can take in a whole layer of oxygen. Such a layer can be half reversed, so the wall's stated distances are then only nominal, a lower form at one place may have been refused as another's, and one step's barrier isn't like for like with other defects'.", "At 5 of its places the flat wall was no minimum, and all or part of it moved with no barrier.", "The clean barrier in this cell is 16% below that of the same wall in its narrowest cell, for equal areas."]}, "run_times": ["r²SCAN+rVV10 relaxation of the unit cell in our DFT code, with starts or steps proposed by the learned potential PET-MAD, and its Berry phases (12 atoms): 42 s on 8 vCPUs (AMD EPYC).", "r²SCAN+rVV10 relaxations and elastic bands of a clean wall in our DFT code, with starts or steps proposed by the learned potential PET-MAD and a rough term for long-range fields (96 atoms): 1,447 s on 16 vCPUs (Intel Xeon).", "r²SCAN+rVV10 single points in our DFT code, with a search for lower electronic states, 3 runs (96 to 192 atoms): 951 to 4,482 s each on 16 vCPUs (Intel Xeon).", "r²SCAN+rVV10 relaxations and elastic bands of the clean wall in the defect's cell, in our DFT code, with starts or steps proposed by the learned potential PET-MAD (192 atoms): 2,774 s on 32 vCPUs (Intel Xeon).", "r²SCAN+rVV10 relaxations of the defect with the wall at one place, in our DFT code, with starts or steps proposed by the learned potential PET-MAD, 8 runs (191 atoms): 331 to 1,216 s each on 16 vCPUs (AMD EPYC, Intel Xeon).", "r²SCAN+rVV10 relaxations in our DFT code, where the defect's forms at the wall's places differed, from each other's, 2 runs (191 atoms): 2,682 to 3,428 s each on 16 vCPUs (Intel Xeon).", "a search by the learned potential PET-MAD for forms of the defect with one anion moved far, and r²SCAN+rVV10 relaxations in our DFT code of any low ones, 8 runs (191 atoms): 203 to 853 s each on 16 vCPUs (AMD EPYC, Intel Xeon).", "r²SCAN+rVV10 elastic bands of one step of the wall, in our DFT code, with starts or steps proposed by the learned potential PET-MAD, 3 runs (191 atoms): 2,205 to 3,747 s each on 16 vCPUs (Intel Xeon).", "r²SCAN relaxation of the unit cell in our DFT code, with starts or steps proposed by the learned potential PET-MAD, and its Berry phases (12 atoms): 49 s on 8 vCPUs (AMD EPYC).", "r²SCAN single points in our DFT code, with a search for lower electronic states, 2 runs (191 to 192 atoms): 1,373 to 1,492 s each on 16 vCPUs (Intel Xeon).", "PBEsol relaxation of the unit cell in our DFT code, with starts or steps proposed by the learned potential PET-MAD, and its Berry phases (12 atoms): 51 s on 8 vCPUs (AMD EPYC).", "PBEsol single points in our DFT code, with a search for lower electronic states, 2 runs (191 to 192 atoms): 254 to 427 s each on 16 vCPUs (AMD EPYC, Intel Xeon).", "LDA relaxation of the unit cell in our DFT code, with starts or steps proposed by the learned potential PET-MAD, and its Berry phases (12 atoms): 42 s on 8 vCPUs (AMD EPYC).", "LDA single points in our DFT code, with a search for lower electronic states, 2 runs (191 to 192 atoms): 486 to 853 s each on 16 vCPUs (Intel Xeon).", "HSE06 relaxation of the unit cell in our DFT code, with starts or steps proposed by the learned potential PET-MAD (12 atoms): 51 s on 8 vCPUs (AMD EPYC).", "HSE06 single points in our DFT code, with a search for lower electronic states, 2 runs (191 to 192 atoms): 2,935 to 6,532 s each on 32 vCPUs (AMD EPYC, Intel Xeon)."]}